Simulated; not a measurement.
{"formula": "Ca3La3Au4", "space_group": "Amm2", "property": "plasma frequency and Fermi velocity", "method": {"name": "r²SCAN", "program": "The DFT code and BoltzTraP2 26.3.1", "known_error": "In our tests on 28 metals, its plasma frequencies missed the measured ones by 13% in the median and were mostly too high, most of all in the magnets Fe and FeSn, at 1.7 and 2.6 times the measured."}, "notes": ["BoltzTraP2 interpolated the bands from 828 irreducible k-points. The sums over the Fermi surface are at 300 K, without spin–orbit coupling. The plasma frequency is Drude's, unscreened. All electrons are taken to have one mean free path λ, which isn't calculated. Correlations that make electrons heavier are left out."], "structure": {"cell": {"a": 4.092, "b": 11.815, "c": 11.84}, "sites": [["Ca", "2a", 0, 0, 0], ["Ca", "4e", 0.5, 0.2456, 0.0862], ["La", "2a", 0, 0, 0.6866], ["La", "4d", 0, 0.1572, 0.3378], ["Au", "2b", 0.5, 0, 0.2027], ["Au", "2b", 0.5, 0, 0.48], ["Au", "4e", 0.5, 0.1387, 0.8383]], "relaxed_in": "r²SCAN", "starting_structure": "a calculated one from the Alexandria database"}, "values": {"plasma_frequency_eV": 2.17, "rms_fermi_velocity_1e5_m_per_s": 2.34, "resistivity_times_mean_free_path_1e-16_ohm_m2": 27.2, "lowest_plasma_frequency_eV": 1.92, "highest_plasma_frequency_eV": 2.44, "resistivity_times_mean_free_path_along_best_axis_1e-16_ohm_m2": 23.6, "resistivity_times_mean_free_path_along_worst_axis_1e-16_ohm_m2": 32.6}, "ground_state": {"method": "r²SCAN", "program": "dft", "energy_above_hull_meV_per_atom": 12, "magnetic_order": "none"}, "notes_on_the_results": {"notes": ["The plasma frequency is 2.44 eV along a, 2.14 along b and 1.92 along c, with a root mean square of 2.17. On their own k-mesh, these sums have 0.95 states per eV and atom at the Fermi level.", "The resistivity times λ is 23.6 × 10⁻¹⁶ Ω m² along a, 26.8 along b and 32.6 along c, with a harmonic mean of 27.2."]}, "run_times": {"this_property": ["r²SCAN single point with band energies, 7 runs (10 atoms, 160 k-points): from 16 s (bands at 52 k-points) to 80 s (bands at 828 k-points) on 16 vCPUs (AMD EPYC), summing to 5.0 min.", "BoltzTraP2, band interpolation and Boltzmann transport, 4 runs (10 atoms): from 3 s (9 bands, 52 irreducible k-points) to 5 s (10 bands, 828 irreducible k-points) on 4 vCPUs (Intel Xeon), summing to 15 s.", "Together these used 80 vCPU-minutes."]}}